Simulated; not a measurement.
{"formula": "LaPdBeN", "space_group": "P4/nmm", "property": "electric field gradients and quadrupole couplings", "method": {"name": "r²SCAN", "program": "dft", "known_error": "In our tests on 74 crystals, 83 quadrupole couplings of various elements lay typically 10% from the measured ones, and within 25% four times in five, though small ones can be far off."}, "notes": ["The gradients are for atoms at rest. Vzz is the tensor's principal value of largest size. A coupling is the size of eQVzz/h, for the isotope's tabulated quadrupole moment Q (Stone, IAEA, INDC(NDS)-0833, 2021)."], "caution": "Some of these results are doubtful; see the notes after them.", "structure": {"origin_choice": 2, "cell": {"a": 3.894, "c": 8.041}, "sites": [["La", "2c", 0.25, 0.25, 0.3396], ["Pd", "2a", 0.75, 0.25, 0], ["Be", "2c", 0.25, 0.25, 0.8409], ["N", "2c", 0.25, 0.25, 0.6416]], "relaxed_in": "r²SCAN", "starting_structure": "a calculated one from the Alexandria database"}, "values": {"sites": {"La": {"Vzz_1e21_V_per_m2": -5.6, "asymmetry": 0.0, "isotope": "139La", "quadrupole_coupling_size_MHz": 27.9, "highest_NQR_line_MHz": 5.98}, "Pd": {"Vzz_1e21_V_per_m2": null}, "Be": {"Vzz_1e21_V_per_m2": -0.86, "asymmetry": 0.0, "isotope": "9Be", "quadrupole_coupling_size_MHz": 1.11, "highest_NQR_line_MHz": 0.553}, "N": {"Vzz_1e21_V_per_m2": -2.25, "asymmetry": 0.0, "Vzz_axis": "along c (towards a neighbouring Be)", "isotope": "14N", "quadrupole_coupling_size_MHz": 1.11, "highest_NQR_line_MHz": 0.834}}}, "ground_state": {"method": "r²SCAN", "program": "dft", "energy_above_hull_meV_per_atom": 0, "magnetic_order": "none"}, "notes_on_the_results": {"notes": ["In 10²¹ V/m², Vzz comes out as +19.2 (asymmetry 0.00) at Pd. That isn't given as a value, since it's what is left of large parts that cancel, on which our codes have disagreed.", "By Löwdin's projections, N's p orbital along the axis of Vzz holds 1.43 electrons, and the two across it 1.37 each on average. These counts move charge from anions to cations, so they compare only between sites with like neighbours, and to about 0.03 electron. In our tests an imbalance of under 0.2 electron followed the gradient poorly.", "At La and Be, a coarser mesh of k-points may change the gradient by up to a quarter, or by 0.04 × 10²¹ V/m² where it is small."]}, "run_times": {"this_property": ["r²SCAN single point with electric field gradients (8 atoms, 3,150 k-points): 19 s on 16 vCPUs (Intel Xeon).", "r²SCAN single point with electric field gradients (8 atoms, 1,536 k-points): 21 s on 4 vCPUs (Intel Xeon).", "r²SCAN single point (8 atoms, 810 k-points): 19 s on 4 vCPUs (Intel Xeon).", "Together these used 7.7 vCPU-minutes."]}}